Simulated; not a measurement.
{"material": "amorphous SiO₂/largely crystalline HfO₂ with an oxide layer of 50% Bi and 50% Ge", "family": "dipole layers between amorphous silica and largely crystalline hafnia", "design": {"dopant": "Ge", "codopant": "Bi", "share": 50}, "added_cations_1e14_per_cm2": {"Bi": 3.63, "Ge": 3.63}, "method": "Learned potentials made this structure. NEP89 quenched the two films, and PET-MAD relaxed them, and then, with every mass set to 25 u, melted the middle of the stack at 5000 K, held it at 3200 K for 4.5 ps, cooled it to 1400 K in 9 ps and then to 100 K, and relaxed it. r²SCAN at 500 eV (PAW, Γ point, dipole correction) then relaxed it for up to 12 steps, towards 0.12 eV/Å. Atoms tagged 0 stayed where the potentials put them, and those tagged 2 moved as one body. The undoped stacks' and crystalline oxides' values were calculated beforehand in the DFT code, with the same PAW files. A threshold shift is the vacuum step of a blank, which is the same stack with a layer of HfO₂, less this stack's.", "check_against_measurements": "This method missed its check: for six elements, differences between mean shifts were 0.32 V off, where 0.25 was allowed and predicting no change gives 0.44. That supports a large change's direction, and not its size. The other quantities are unchecked. No measured shift was compared for Bi. No measured shift was compared for Ge.", "limits": "There is no silicon channel, gate metal or fixed charge, and the layer was put at the interface by hand. The potentials have no explicit long-range electrostatics. PET-MAD's energies favour large dipoles more than r²SCAN's do, so it probably exaggerates differences between layers. The slab's free faces can set its gap. The melt's height is fixed by an assumed volume for each oxide, which the added thickness mostly repeats.", "note": "This is one small glass. Its step scatters from glass to glass by 0.6 to 1.2 V, depending on the layer, so only the mean of many is a prediction. A state's shares are as the DFT code divides it among the atoms, and another division would give other shares.", "zero_of_the_shifts": "The blank only adds HfO₂ to HfO₂, which should shift nothing, yet its vacuum step lies 0.26 ± 0.05 V from that of the stack with no layer, for an unknown cause. So the zero of these shifts is unsure by about that much, and those from the blank were mostly more negative than the measured ones.", "threshold_shift_of_all_cells_V": {"mean": -0.493, "standard_error": 0.067, "cells": 128, "mean_from_the_stack_with_no_layer": -0.228}, "r2SCAN": {"vacuum_step_hafnia_less_silica_eV": -1.031, "slab_gap_eV": 4.164, "highest_filled_state_shares": {"Si": 0.0, "O": 0.95, "Hf": 0.05, "Ge": 0.0, "Bi": 0.0}, "lowest_empty_state_shares": {"Si": 0.01, "O": 0.53, "Hf": 0.16, "Ge": 0.07, "Bi": 0.23}, "threshold_shift_V": -0.585, "largest_force_left_eV_per_angstrom": 0.089, "dopants": {"Bi": {"effective_coordination_number": 3.27, "oxygen_bond_angstrom": 2.153, "share_of_its_oxygens_on_Si": 0.31, "share_of_its_oxygens_on_Hf": 0.31}, "Ge": {"effective_coordination_number": 3.89, "oxygen_bond_angstrom": 1.754, "share_of_its_oxygens_on_Si": 0.07, "share_of_its_oxygens_on_Hf": 0.6}}, "Si_O_Si_bridges": 44, "oxygens_on_one_Si": 8, "O_O_bonds": 0}, "structure_from_the_learned_potentials": {"cell_angstrom": [10.5, 10.5, 29.0], "elements": "Si O Si O O O O O O Si O O O O Si Si O Si O Si O O O O Si O Si Si O O Si O O Si Si Si O O O Si O Si O O O Si Si Si Si O O O O O O O O O O O Si Si O O Si O O Si O O O O Hf O O O O O O O O O O O Hf Hf Hf O Hf O O O O O Hf Hf O O Hf O Hf O O O Hf O O O O Hf Hf O O Hf O O O O Hf Hf O O Hf Hf O O Hf O O Hf O O O Hf Hf O O O Hf O Hf O Hf O O O Ge O Ge Bi O O Bi O Ge O O O Bi Bi O O O Ge O O", "tags": "1110101011001010111000011000011000001001101011011110011011100010000111001111212221121112122211122121222212112221222121112112111221111221122122221111111111111111111111", "positions_angstrom": [[4.836, 1.354, 12.676], [0.168, 0.776, 10.203], [3.553, 9.224, 11.579], [9.895, 1.526, 6.01], [5.594, 4.196, 15.153], [2.95, 8.216, 5.287], [4.388, 10.306, 12.465], [3.954, 6.67, 8.712], [8.647, 1.55, 11.703], [0.687, 10.441, 11.515], [7.539, 0.433, 5.241], [5.524, 9.154, 5.212], [2.374, 4.629, 11.512], [8.316, 4.594, 7.653], [10.078, 7.834, 10.953], [4.426, 3.384, 8.535], [1.139, 2.127, 15.084], [7.258, 4.219, 8.846], [2.017, 2.434, 10.229], [0.412, 2.685, 6.552], [1.203, 8.597, 7.199], [1.874, 0.763, 8.177], [1.94, 2.366, 6.136], [7.339, 5.387, 9.948], [7.086, 6.883, 10.448], [10.326, 4.081, 5.987], [7.068, 9.426, 5.682], [8.041, 10.284, 8.282], [0.317, 2.795, 8.181], [6.221, 7.691, 9.33], [0.454, 0.782, 14.52], [9.375, 7.399, 7.233], [2.1, 6.208, 6.782], [9.219, 7.242, 5.615], [4.06, 9.236, 5.942], [2.875, 1.327, 6.987], [0.767, 0.83, 12.876], [3.12, 4.274, 8.207], [8.546, 5.795, 5.29], [7.405, 1.533, 10.659], [0.213, 8.438, 19.364], [1.636, 7.568, 6.009], [8.514, 7.573, 10.711], [5.764, 4.244, 8.182], [7.438, 2.849, 9.713], [3.108, 3.216, 11.089], [8.265, 1.59, 6.118], [4.691, 8.103, 8.877], [0.978, 5.255, 10.806], [4.434, 3.282, 10.155], [7.552, 0.093, 9.816], [0.289, 7.352, 5.082], [3.415, 0.221, 5.943], [0.426, 6.6, 11.586], [4.213, 9.004, 10.114], [9.588, 9.929, 7.946], [7.756, 3.347, 13.48], [3.621, 2.413, 12.389], [10.222, 9.185, 11.824], [7.849, 1.303, 7.697], [10.303, 8.498, 7.996], [2.657, 5.803, 8.256], [1.442, 5.77, 9.336], [7.112, 9.356, 7.314], [8.732, 4.411, 6.109], [4.313, 8.902, 7.493], [8.168, 8.371, 5.081], [1.029, 1.71, 9.19], [6.061, 1.508, 11.59], [0.183, 8.139, 9.497], [4.19, 2.051, 7.633], [7.878, 3.098, 5.616], [4.307, 9.85, 18.439], [8.075, 5.963, 14.283], [3.823, 5.817, 20.222], [5.892, 5.709, 18.405], [0.679, 4.27, 23.918], [3.414, 3.428, 16.81], [4.181, 4.27, 23.918], [0.68, 9.519, 23.919], [9.432, 1.86, 21.909], [1.376, 0.888, 17.552], [0.45, 7.467, 16.589], [7.68, 9.518, 23.918], [9.255, 9.968, 19.765], [4.971, 2.365, 16.138], [6.156, 7.268, 19.691], [4.182, 9.518, 23.918], [2.466, 7.301, 19.73], [5.931, 9.836, 22.099], [5.929, 1.863, 21.909], [9.432, 9.835, 22.098], [6.167, 8.884, 18.111], [6.229, 2.791, 17.698], [9.331, 6.168, 16.204], [2.43, 8.368, 23.489], [4.177, 7.078, 23.856], [2.876, 6.842, 15.233], [9.432, 3.119, 23.491], [9.129, 9.925, 17.728], [4.181, 5.703, 22.388], [7.683, 4.269, 23.919], [7.683, 7.077, 23.859], [4.182, 1.829, 23.865], [9.506, 6.817, 19.811], [2.43, 4.588, 22.1], [4.339, 8.215, 19.813], [2.507, 8.892, 18.177], [9.432, 4.583, 22.096], [5.931, 3.118, 23.492], [9.432, 8.368, 23.49], [4.623, 0.506, 19.975], [0.681, 7.077, 23.863], [4.182, 0.456, 22.393], [2.425, 7.114, 21.905], [5.594, 7.346, 14.45], [0.682, 1.828, 23.864], [5.254, 1.567, 14.223], [1.265, 2.795, 16.994], [0.793, 9.573, 17.274], [2.433, 1.866, 21.91], [7.643, 0.508, 20.258], [7.46, 4.433, 18.331], [2.431, 3.12, 23.493], [1.935, 3.471, 18.911], [9.152, 5.732, 18.143], [3.679, 4.376, 18.75], [5.932, 4.586, 22.1], [5.932, 7.111, 21.907], [6.131, 1.971, 19.781], [8.022, 8.278, 19.795], [0.787, 5.984, 20.273], [8.147, 4.428, 16.28], [7.682, 0.453, 22.391], [0.68, 5.705, 22.389], [0.299, 0.675, 20.193], [7.013, 10.391, 15.913], [7.681, 1.827, 23.861], [0.682, 0.456, 22.392], [7.681, 5.826, 20.259], [7.683, 5.702, 22.389], [9.434, 7.111, 21.907], [5.931, 8.368, 23.488], [2.432, 9.84, 22.101], [10.294, 4.17, 10.903], [4.442, 0.667, 17.003], [1.798, 6.3, 16.432], [0.83, 9.925, 15.3], [7.24, 4.378, 14.747], [10.48, 2.898, 19.934], [8.142, 8.626, 13.613], [4.729, 3.293, 19.918], [7.561, 0.176, 13.888], [3.362, 7.862, 12.388], [7.57, 9.227, 17.034], [6.42, 6.822, 11.952], [9.984, 2.887, 17.902], [2.593, 6.142, 17.998], [4.005, 6.273, 13.577], [9.732, 3.036, 12.696], [0.692, 4.946, 16.116], [8.119, 7.688, 16.467], [2.156, 9.923, 11.194], [7.071, 7.302, 13.557], [7.786, 3.175, 19.781], [9.347, 1.048, 14.552]]}, "structure_after_r2SCAN": {"cell_angstrom": [10.5, 10.5, 29.0], "elements": "Si O Si O O O O O O Si O O O O Si Si O Si O Si O O O O Si O Si Si O O Si O O Si Si Si O O O Si O Si O O O Si Si Si Si O O O O O O O O O O O Si Si O O Si O O Si O O O O Hf O O O O O O O O O O O Hf Hf Hf O Hf O O O O O Hf Hf O O Hf O Hf O O O Hf O O O O Hf Hf O O Hf O O O O Hf Hf O O Hf Hf O O Hf O O Hf O O O Hf Hf O O O Hf O Hf O Hf O O O Ge O Ge Bi O O Bi O Ge O O O Bi Bi O O O Ge O O", "tags": "1110101011001010111000011000011000001001101011011110011011100010000111001111212221121112122211122121222212112221222121112112111221111221122122221111111111111111111111", "positions_angstrom": [[4.783, 1.352, 12.6], [0.111, 0.765, 10.148], [3.505, 9.238, 11.518], [9.895, 1.526, 6.01], [5.439, 4.305, 14.908], [2.95, 8.216, 5.287], [4.32, 10.307, 12.436], [3.954, 6.67, 8.712], [8.616, 1.585, 11.665], [0.658, 10.446, 11.454], [7.539, 0.433, 5.241], [5.524, 9.154, 5.212], [2.329, 4.631, 11.489], [8.316, 4.594, 7.653], [10.053, 7.834, 10.951], [4.426, 3.384, 8.535], [1.143, 2.225, 14.927], [7.254, 4.231, 8.843], [1.982, 2.421, 10.226], [0.412, 2.685, 6.552], [1.203, 8.597, 7.199], [1.874, 0.763, 8.177], [1.94, 2.366, 6.136], [7.326, 5.388, 9.957], [7.061, 6.896, 10.418], [10.326, 4.081, 5.987], [7.068, 9.426, 5.682], [8.041, 10.284, 8.282], [0.317, 2.795, 8.181], [6.234, 7.682, 9.261], [0.433, 0.873, 14.412], [9.375, 7.399, 7.233], [2.1, 6.208, 6.782], [9.219, 7.242, 5.615], [4.06, 9.236, 5.942], [2.875, 1.327, 6.987], [0.737, 0.884, 12.776], [3.12, 4.274, 8.207], [8.546, 5.795, 5.29], [7.381, 1.535, 10.623], [0.01, 8.558, 19.241], [1.636, 7.568, 6.009], [8.488, 7.578, 10.713], [5.764, 4.244, 8.182], [7.414, 2.849, 9.683], [3.065, 3.223, 11.068], [8.265, 1.59, 6.118], [4.697, 8.1, 8.864], [0.942, 5.26, 10.772], [4.403, 3.291, 10.152], [7.538, 0.084, 9.807], [0.289, 7.352, 5.082], [3.415, 0.221, 5.943], [0.385, 6.587, 11.579], [4.249, 9.018, 10.097], [9.588, 9.929, 7.946], [7.681, 3.417, 13.366], [3.571, 2.416, 12.362], [10.22, 9.183, 11.818], [7.849, 1.303, 7.697], [10.303, 8.498, 7.996], [2.657, 5.803, 8.256], [1.432, 5.791, 9.32], [7.112, 9.356, 7.314], [8.732, 4.411, 6.109], [4.313, 8.902, 7.493], [8.168, 8.371, 5.081], [1.008, 1.7, 9.178], [6.012, 1.485, 11.516], [0.164, 8.133, 9.496], [4.19, 2.051, 7.633], [7.878, 3.098, 5.616], [4.076, 9.982, 18.274], [7.942, 6.068, 14.139], [3.615, 5.957, 20.042], [5.626, 5.828, 18.221], [0.444, 4.399, 23.729], [3.256, 3.607, 16.584], [3.945, 4.399, 23.729], [0.445, 9.648, 23.73], [9.197, 1.99, 21.72], [1.206, 1.02, 17.399], [0.245, 7.592, 16.452], [7.445, 9.647, 23.729], [9.028, 10.098, 19.622], [4.792, 2.496, 15.971], [5.905, 7.404, 19.512], [3.946, 9.648, 23.729], [2.228, 7.432, 19.555], [5.696, 9.965, 21.91], [5.694, 1.992, 21.72], [9.196, 9.965, 21.909], [5.936, 9.005, 17.942], [5.984, 2.976, 17.528], [9.147, 6.278, 16.052], [2.194, 8.497, 23.3], [3.942, 7.208, 23.667], [2.69, 6.98, 15.085], [9.196, 3.248, 23.302], [8.946, 10.037, 17.582], [3.946, 5.833, 22.199], [7.447, 4.398, 23.73], [7.448, 7.206, 23.67], [3.947, 1.958, 23.676], [9.287, 6.943, 19.63], [2.195, 4.717, 21.911], [4.108, 8.352, 19.646], [2.289, 9.01, 18.024], [9.196, 4.712, 21.907], [5.696, 3.248, 23.303], [9.196, 8.497, 23.301], [4.382, 0.637, 19.801], [0.445, 7.206, 23.674], [3.947, 0.586, 22.204], [2.19, 7.243, 21.716], [5.453, 7.46, 14.37], [0.446, 1.957, 23.675], [5.242, 1.605, 14.126], [1.153, 2.928, 16.838], [0.594, 9.71, 17.145], [2.197, 1.995, 21.721], [7.401, 0.622, 20.068], [7.253, 4.58, 18.198], [2.195, 3.25, 23.304], [1.858, 3.573, 18.724], [8.954, 5.841, 17.982], [3.598, 4.549, 18.54], [5.697, 4.715, 21.911], [5.696, 7.241, 21.718], [5.901, 2.106, 19.6], [7.796, 8.403, 19.602], [0.556, 6.093, 20.086], [7.949, 4.537, 16.144], [7.447, 0.583, 22.202], [0.445, 5.835, 22.2], [0.106, 0.783, 20.001], [6.887, 10.55, 15.82], [7.445, 1.956, 23.672], [0.447, 0.585, 22.203], [7.439, 5.953, 20.057], [7.448, 5.832, 22.2], [9.199, 7.24, 21.718], [5.695, 8.498, 23.299], [2.196, 9.969, 21.912], [10.26, 4.177, 10.832], [4.252, 0.825, 16.863], [1.593, 6.432, 16.264], [0.764, 10.004, 15.18], [7.107, 4.477, 14.583], [10.461, 3.017, 19.769], [8.001, 8.754, 13.525], [4.526, 3.445, 19.782], [7.506, 0.328, 13.822], [3.255, 7.868, 12.287], [7.379, 9.33, 16.909], [6.319, 6.897, 11.877], [9.878, 3.049, 17.769], [2.38, 6.264, 17.83], [3.895, 6.32, 13.528], [9.683, 3.094, 12.652], [0.495, 5.075, 15.919], [7.918, 7.791, 16.339], [2.127, 9.953, 11.087], [6.928, 7.434, 13.477], [7.548, 3.292, 19.604], [9.331, 1.182, 14.471]]}, "run_times": ["melt and quench of 2 cells with the learned potential PET-MAD, 64 runs (166 atoms): 2,166 to 7,622 s each on 4 vCPUs (AMD EPYC, Intel Xeon).", "r²SCAN relaxation, 128 runs (166 atoms): 136 to 1,329 s each on 16 vCPUs (AMD EPYC, Intel Xeon).", "HSE06 single point, 4 runs (166 atoms): 404 to 640 s each on 16 vCPUs (AMD EPYC, Intel Xeon)."]}